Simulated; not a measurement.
{"formula": "Rb2S2", "space_group": "P-62m", "property": "point defect", "of": {"defect": "N on S's site", "site": ["S", "2e", 0, 0, 0.3228]}, "method": {"name": "HSE06 supercell at one k-point, with the atoms held where r²SCAN+rVV10 left them after a search in PBEsol, and corrected for its size", "program": "VASP 6.6.1, with our DFT code for the band gap and the permittivities, and pydefect 0.10.1 for the correction"}, "notes": ["Charges from +1 to −1 were calculated, in a supercell of 48 atoms whose images lie 10.7 Å apart. There, at one mean-value k-point, away from Γ, VASP relaxed twelve defect structures with PBEsol, and then, with r²SCAN+rVV10, the best at each charge that the defect held. A relaxation stops, often at its first step in the second functional, once it is predicted to gain under 4 meV more in the first or 8 meV in the second, and that gain is counted. One that runs out of steps may have up to 50 meV left. The size correction (after Kumagai and Oba) uses a static permittivity of 4.7 to 6.4 by axis. Of two sites it is on the one that is lowest at a charge of −1, by 0.06 eV in PBEsol. Its other charges were started only there, and on another site its levels may differ.", "Each charge's spin was chosen at a k-point that splits degenerate levels, and in PBEsol unless another came close there, so a higher one may be the true one. Only the nearest neighbours are listed, so longer bonds may be left out.", "The remaining notes are on the crystal's structure and ground state.", "The gap in r²SCAN+rVV10 is typically 20 to 30% too narrow, by our tests."], "caution": "Some of these results are doubtful; see the notes after them.", "structure": {"cell": {"a": 8.855, "c": 5.981}, "sites": [["Rb", "3f", 0.3054, 0, 0], ["Rb", "3g", 0.6408, 0, 0.5], ["S", "2e", 0, 0, 0.3228], ["S", "4h", "1/3", "2/3", 0.1786]], "relaxed_in": "r²SCAN+rVV10", "starting_structure": "a calculated one from the Materials Project"}, "values": {"host_band_gap_eV": 2.67, "stable_charges": [1, 0], "transition_levels": [{"charges": "+1/0", "above_valence_band_eV": 1.31, "below_conduction_band_eV": 1.36}]}, "ground_state": {"method": "r²SCAN+rVV10", "program": "our DFT code", "energy_above_hull_meV_per_atom": 0, "magnetic_order": "none"}, "notes_on_the_results": {"notes": ["VASP then ran HSE06 on three of the defect's structures and on the perfect cell, with the atoms held. Those are the states that were stable in r²SCAN or might become so, and the hybrid hasn't tested any other charge. The valence-band top is the perfect cell's highest level, moved by r²SCAN's step from its k-point to the true top, and the gap of 2.7 eV is HSE06's by our DFT code.", "As the Fermi level rises through the gap, the defect's charge goes from +1 to 0. (+1/0) lies 1.31 eV above the valence-band top and 1.36 eV below the conduction-band bottom. No negative state was found to be stable in the gap (though the crossing (0/−1) lies only 0.34 eV inside the conduction band).", "Counting from the valence-band top, the study from r²SCAN+rVV10's energies, in the same gap, has (+1/0) at 1.16 eV.", "At a charge of 0, with one unpaired electron and 77% of the atoms' spin on one N, it has 1 S at 1.67 Å, where S had 1 S at 2.12 Å, and lies 0.6 Å off the site, and one S atom has moved 0.8 Å towards the defect's site. At a charge of +1, with two unpaired electrons and 71% of the atoms' spin on one N, it has 1 S at 1.58 Å, where S had 1 S at 2.12 Å.", "Not every starting structure settled in the search for a distortion that traps a hole at a charge of −1, so a lower state at a charge of 0 may have been missed.", "HSE06 often makes so wide a gap too narrow, by a few tenths of an eV or, in the widest, by over 2 eV, so levels may lie further from one edge or both than is given, and one just inside the true gap may be missed.", "Another form of this crystal is 1 meV per atom lower, so this one may be unstable to a distortion that this supercell can't hold."], "on_the_method": {"known_error": "Only two deep acceptors' levels were checked, which were 0.06 and 0.13 eV deeper than measured."}}, "run_times": {"this_property": ["Our DFT code, r²SCAN single point, 2 runs (12 atoms): 10 s (36 k-points) and 16 s (175 k-points) on 4 vCPUs (AMD EPYC).", "Our DFT code, r²SCAN single point with band energies (12 atoms, 36 k-points, bands at 45 k-points): 9 s on 16 vCPUs (AMD EPYC).", "Our DFT code, r²SCAN single point with band energies, 2 runs (12 atoms, 36 k-points): 13 s (bands at 13 k-points) and 15 s (bands at 11 k-points) on 4 vCPUs (AMD EPYC).", "Our DFT code, HSE06 single point (12 atoms, 36 k-points): 38 s on 16 vCPUs (AMD EPYC).", "Our DFT code, r²SCAN single point with band energies (12 atoms, 80 k-points, bands at 4 k-points): 12 s on 4 vCPUs (AMD EPYC).", "Our DFT code, r²SCAN DFPT Γ-point phonons, permittivity and Born charges with their ground state (12 atoms, 45 k-points, further k-points of its own for the field's response): 40 s on 16 vCPUs (AMD EPYC).", "pydefect, finite-size charge corrections, 18 runs: 2 to 4 s each on 4 vCPUs, summing to 50 s.", "Its runs, timed or not, include those on the perfect crystal, and the semilocal search for the defect's structures."]}}